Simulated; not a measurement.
{"formula": "Ca2SnO4", "space_group": "P4_2/ncm", "property": "orbital make-up of the electronic states", "method": {"name": "r²SCAN, with Löwdin's projections of the states", "program": "our DFT code", "known_error": "In our tests on 61 crystals, our DFT code and VASP agreed within 0.05 eV on a centre and 1 point on a share nine times in ten, but another choice of orbitals often changes a share by 10 to 60% of itself, and typically moves a centre by 0.1 eV, or by 0.3 for an early metal's d and 0.7 for a metal's p."}, "notes": ["Our DFT code projects the states on free atoms' orbitals, made orthogonal by Löwdin's method, and our own script averages over energy, so counts and shares are approximate.", "A shell's centre is the mean energy of the middle 80% of its filled states, over all its element's atoms, and its marks are the means around their 10% and 90% points. Its count includes its share of the bonds, so a formally empty shell has one too.", "What a shell has below the lowest energy that is counted, as in the 2s bands of N, O and F, is left out, so its count can be short.", "Energies are from the valence-band top, and states are counted down to −12 eV, or −17 for Sn 5s. A shell may have gaps between its marks, so its centre is a mean and needn't be a level. Weight in a distant band can pull a mark far out, and the centre too.", "The shares of the highest filled and the lowest empty state are means over any states that are degenerate with them. Those within 0.3 eV can differ, since a flatter band nearby can outweigh that state.", "The empty d shell of Ca is projected on for the shares, and not for the counts.", "The d shell of Ca is wide enough to take in part of the neighbours' states, so its weight in the filled states can be too high.", "These states are calculated without spin–orbit coupling, which would split Sn 5p.", "The remaining notes are on the crystal's structure and ground state.", "The gap in r²SCAN is typically 20 to 30% too narrow, by our tests."], "caution": "Some of these results are doubtful; see the notes after them.", "structure": {"origin_choice": 2, "cell": {"a": 5.722, "c": 11.599}, "sites": [["Ca", "8i", 0.0247, 0.0247, 0.1494], ["Sn", "4c", 0, 0, 0.5], ["O", "4a", 0.75, 0.25, 0], ["O", "4e", 0.25, 0.25, 0.4542], ["O", "8i", 0.0641, 0.0641, 0.6698]], "relaxed_in": "r²SCAN", "starting_structure": "a guess, made by putting other elements into another crystal's structure, and relaxing or resizing it with learned potentials"}, "values": {"filled_shells": {"Sn 5s": {"electrons_per_atom": 0.6, "centre_eV": -6.3, "lower_mark_eV": -12.2, "upper_mark_eV": -3.6}, "Sn 5p": {"electrons_per_atom": 0.9, "centre_eV": -3.37, "lower_mark_eV": -5.3, "upper_mark_eV": -1.8}, "O 2p": {"electrons_per_atom": 5.2, "centre_eV": -1.45, "lower_mark_eV": -3.9, "upper_mark_eV": -0.3}}, "shares_within_0.3_eV_of_the_valence_band_top_percent": {"O 2p": 94, "Ca 3d": 4, "the rest": 2}, "shares_within_0.3_eV_of_the_conduction_band_bottom_percent": {"Sn 5s": 25, "O 2p": 18, "Ca 3d": 1, "the rest": 56}, "shares_of_the_highest_filled_state_percent": {"O 2p": 96, "Ca 3d": 3, "the rest": 2}, "shares_of_the_lowest_empty_state_percent": {"Sn 5s": 23, "O 2p": 15, "the rest": 62}}, "ground_state": {"method": "r²SCAN", "program": "our DFT code", "energy_above_hull_meV_per_atom": 74, "magnetic_order": "none"}, "notes_on_the_results": {"notes": ["The rest of the states lies in shells that aren't named, such as most elements' outer s, or in no orbital, as between the atoms. At the conduction-band bottom it is so large that the named shells are a poor description. Most metals' empty p shells aren't projected on, so their neighbours' counts and shares take in part of that weight.", "The remaining notes are on the crystal's structure and ground state.", "The crystal lies 74 meV per atom above another structure of this formula, a measured one (COD 1529022) in space group Pbam."]}, "run_times": {"this_property": ["Our DFT code, r²SCAN single point with density of states, 2 runs (28 atoms, 75 k-points, 500-point k-mesh for the density of states): 30 to 36 s each on 16 vCPUs (AMD EPYC).", "Of these, the runs added for the analysis of the shells (methods run: r²SCAN) used 9.6 vCPU-minutes.", "Of these, the runs added for the analysis of the band edges (methods run: r²SCAN) used 8.0 vCPU-minutes.", "A calculation may also rest on runs that weren't added for it."]}}